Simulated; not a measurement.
{"formula": "C16H26Cu2N4O12", "space_group": "P-1", "property": "surface energy and band edges", "of": {"face": "(0 1 0)", "termination": "H (out of H2O), with half a plane of H at 0.54 Å, C at 0.83 Å, HO (out of H2O) at 1.10 Å and H at 1.36 Å beneath it as cut"}, "method": {"name": "r²SCAN+rVV10 on a slab, with HSE06 for the band edges that are marked so", "program": "dft", "known_error": "Magnets with a gap are untested, and on ten faces of other crystals ionisation energies were on average 0.8 eV too low in r²SCAN and 0.4 eV off in HSE06, and up to 1.7 and 1.1 too low."}, "notes": ["The slab was started in the crystal's magnetic order, and no other was tried at the face.", "The band edges are the crystal's own, and leave out the face's states in the gap.", "Layers, chains or molecules can stay where the learned potential left them, with forces under the limit, so the outer atoms' moves are unsure.", "The moments are sizes, for each element's outermost atoms, however deep those lie. Each is within a sphere whose radius is about 0.4 of its atom's shortest bond, so a change in that bond at the face changes the value by that alone.", "The cut isn't flat, but goes round some atoms.", "The cut breaks only hydrogen bonds, 2.6 H···O (1.76 Å) per nm², for the two new faces together.", "The slab's atoms weren't shaken in DFT, so any distortion that orders the orbitals at the face may have been missed. In our tests with a U on six faces whose ions have a choice of orbitals, shaking lowered two surface energies, by 12 and 23%.", "The slab is bare and stoichiometric. A learned potential (PET-OMat) chose its cut and starting positions, from which r²SCAN+rVV10 relaxed it, with its middle held. A reconstruction may have been missed.", "The remaining notes are on the crystal's structure and ground state.", "r²SCAN binds monovalent Cu in oxides too weakly against divalent Cu and the metal, by about 0.1 eV for each Cu atom in our test against measurement. So it makes Cu₂O unstable against CuO and Cu, though the real one is stable.", "Without a U, the gap in r²SCAN+rVV10 of a compound with moments on an open d shell can be several times too narrow.", "r²SCAN+rVV10 can choose the wrong magnetic order, or give one to a crystal that really has none."], "values": {"surface_energy_J_per_m2": 0.18, "ionisation_energy_eV": 4.8, "electron_affinity_eV": 3.5, "ionisation_energy_hse06_eV": 6.28, "electron_affinity_hse06_eV": 2.7, "gap_at_face_eV": 1.16, "empty_surface_states_below_conduction_bottom_eV": 0.14, "tensile_surface_stress_averaged_over_directions_N_per_m": 0.0, "outer_atoms_move_out_from_slab_middle_A": {"H": 0.12}, "moment_within_spheres_of_topmost_atoms_μB": {"Cu": 0.67}, "their_moment_within_spheres_in_the_crystal_μB": {"Cu": 0.67}}, "structure": {"cell": {"a": 7.106, "b": 7.856, "c": 10.83, "alpha": 77.81, "beta": 81.44, "gamma": 64.7}, "sites": [["N", "2i", 0.1314, 0.0824, 0.3478], ["N", "2i", 0.2423, 1.0107, 0.2463], ["H", "2i", 0.0141, 0.5811, 0.8502], ["H", "2i", 0.0254, 0.505, 0.7036], ["H", "2i", 0.1273, 0.1414, 0.5211], ["H", "2i", 0.1762, 0.6547, 0.3335], ["H", "2i", 0.253, 0.4298, 0.7861], ["H", "2i", 0.2551, 0.7346, 0.6711], ["H", "2i", 0.2895, 0.6613, 0.5422], ["H", "2i", 0.271, 0.1346, 0.6706], ["H", "2i", 0.3214, 0.3871, 0.071], ["H", "2i", 0.3763, 0.4934, 0.3935], ["H", "2i", 0.4017, 0.3192, 0.2295], ["H", "2i", 0.4525, 0.5024, 0.1284], ["H", "2i", 0.4751, 0.1161, 0.8462], ["Cu", "2i", 0.0829, 1.0101, 0.0927], ["C", "2i", 0.052, 0.2932, 0.8708], ["C", "2i", 0.0863, 0.463, 0.7968], ["C", "2i", 0.2305, 0.0788, 0.4432], ["C", "2i", 0.3511, 0.775, 0.9125], ["C", "2i", 0.4493, 0.9358, 0.2412], ["C", "2i", 0.4489, 1.0011, 0.4455], ["C", "2i", 0.4414, 0.3672, 0.1312], ["C", "2i", 0.4395, 0.0731, 0.6608], ["O", "2i", 0.0327, 0.7831, 0.1828], ["O", "2i", 0.1122, 0.2339, 0.9818], ["O", "2i", 0.1976, 0.8223, 0.847], ["O", "2i", 0.2332, 0.5825, 0.4138], ["O", "2i", 0.3423, 0.8372, 0.0127], ["O", "2i", 0.3613, 0.6736, 0.6082]], "relaxed_in": "r²SCAN+rVV10", "starting_structure": "a measured one from the Crystallography Open Database", "slab": {"atoms": 180, "thickness_A": 21.0, "surface_cell": {"a": 7.11, "b": 10.83, "gamma": 98.6}}}, "ground_state": {"method": "r²SCAN+rVV10", "program": "dft", "energy_above_hull_meV_per_atom": 198, "magnetic_order": "antiferromagnetic"}, "notes_on_the_results": {"notes": ["Another cut of this face gives 0.16 J/m², as the mean of its two sides.", "The remaining notes are on the crystal's structure and ground state.", "Its volume ends 8% smaller than in the measured structure from which it began. The calculation leaves out thermal and zero-point expansion."]}, "run_times": {"this_property": ["The learned potential PET-OMat, first guess at the structure, which DFT may not use (60 atoms): 44 s on 4 vCPUs (AMD EPYC).", "The learned potential PET-OMat, screening and relaxations of candidate slabs, 6 runs: from 9 s (at most 96 atoms) to 22 min (at most 200 atoms, 13 faces) on 16 vCPUs, summing to 33 min.", "r²SCAN+rVV10 relaxation in a fixed cell, 8 runs (spin-polarised, cell with vacuum): from 2.4 min (120 atoms, 9 k-points, 13 steps) to 7.9 min (180 atoms, 6 k-points, 10 steps) on 16 vCPUs, summing to 40 min.", "r²SCAN+rVV10 single point, 17 runs (spin-polarised): from 28 s (120 atoms, 4 k-points, cell with vacuum) to 2.9 min (180 atoms, 6 k-points, cell with vacuum) on 16 vCPUs, summing to 19 min.", "r²SCAN+rVV10 single point with band energies, 5 runs (spin-polarised): from 21 s (60 atoms, 18 k-points, bands at 1 k-point) to 3.7 min (180 atoms, 9 k-points, bands at 20 k-points, cell with vacuum) on 16 vCPUs (AMD EPYC), summing to 14 min.", "HSE06 single point with band energies (60 atoms, 18 k-points, bands at 5 k-points, spin-polarised): 83 s on 32 vCPUs (Intel Xeon).", "HSE06 single point, 4 runs (120 atoms, spin-polarised, cell with vacuum): from 2.7 min to 3.3 min (both of those: 4 k-points) on 16 vCPUs (AMD EPYC), summing to 12 min.", "Together these used 32 vCPU-hours.", "These runs were for 4 cuts of its faces together."]}}